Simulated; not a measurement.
{"formula": "CoIn2Sn", "space_group": "Cmcm", "property": "magnetic ground state among collinear orders", "method": {"name": "r²SCAN", "program": "dft", "known_error": "On metals of V to Ni other than oxides and halides in our tests, it told rightly whether a magnet has a net moment or is an antiferromagnet in 82 of 96, made strong magnets' net moments 14% too large on average, and gave moments to 13 of 22 that have no magnetic order. Its competing phases and elements may have used any of our builds. Put on one zero, their energies agreed within 0.13 meV per atom in nine of ten, but about one magnetic run in fifty ended in another state."}, "notes": ["The moments are spins alone, and a site's is that within a sphere whose radius is about 0.4 of its atom's shortest bond.", "The values with spin–orbit coupling rest on a further run, with no atom moved and the spins started along c. All the others leave it out.", "The polarisation is averaged over about 0.1 eV.", "Moments that are too large can reverse the polarisation's sign, as they do in iron.", "r²SCAN puts the magnetic metals Cr, Fe and Co too low in energy beside many of their compounds, so one that has been made can seem unstable, most of all where that element is among its competing phases. r²SCAN puts grey tin, the reference for Sn, about 0.1 eV per atom too far below white tin, the metal (against the real difference in Mehl et al., arXiv:2010.07168). So a metal's formation energy can be about 0.1 eV too high for each Sn atom, as our fit to measured intermetallics also finds, with a wide scatter. That changes its energy above the hull only where elemental Sn is a competing phase.", "In our tests r²SCAN made most magnetic metals' net moments too large, a few by over half. A weak moment can be several times too large, and even a large one may not be real."], "caution": "Some of these results are doubtful; see the notes after them.", "values": {"magnetic_order": "ferromagnetic", "kind_of_order_is_decided_in_this_method": false, "net_moment_μB_per_formula_unit": 0.58, "magnetisation_T": 0.078, "site_moments_μB": {"Co": 0.74}, "spin_polarisation_at_fermi_level_percent": 5, "with_spin_orbit": {"sizes_of_spin_moments_μB": {"Co": 0.73}, "net_spin_moment_μB_per_formula_unit": 0.58}, "without_it_on_the_same_k_points": {"sizes_of_spin_moments_μB": {"Co": 0.73}, "net_spin_moment_μB_per_formula_unit": 0.58}, "list_of_orders": [{"order": "parallel spins", "energy_meV_per_magnetic_atom": 0}, {"order": "spins opposed in none of the Co–Co pairs at 3.13 Å, all at 4.75 Å and half at 6.60 Å", "energy_meV_per_magnetic_atom": 4.0}, {"order": "spins opposed in none of the Co–Co pairs at 3.13 Å, none at 4.75 Å and half at 6.60 Å", "energy_meV_per_magnetic_atom": 4.0}, {"order": "spins opposed in none of the Co–Co pairs at 3.13 Å, all at 4.75 Å and none at 6.60 Å", "energy_meV_per_magnetic_atom": 4.7}, {"order": "spins opposed in all of the Co–Co pairs at 3.13 Å, half at 4.75 Å and half at 6.60 Å (0.2 μB on Co)", "energy_meV_per_magnetic_atom": 82}]}, "structure": {"cell": {"a": 3.137, "b": 8.956, "c": 12.473}, "sites": [["Co", "4c", 0, 0.1632, 0.25], ["In", "8f", 0, 0.3784, 0.5781], ["Sn", "4c", 0, 0.8849, 0.25]], "relaxed_in": "r²SCAN", "starting_structure": "a calculated one from the Alexandria database"}, "ground_state": {"method": "r²SCAN", "program": "dft", "energy_above_hull_meV_per_atom": 93}, "notes_on_the_results": {"notes": ["By their coarse meshes of k-points, the list's energies can be several meV off.", "The magnetic order is undecided, since the lowest states are too close to rank with confidence. One of them has opposed spins and no net moment, and the values are for another.", "This is the lowest state found from 13 collinear starts. The list's distances and energies, per Co, are from rougher runs with fewer k-points, on the structure relaxed from parallel spins. With the two compared states relaxed and with the full k-points, the best other state lies 3.0 meV per Co higher. The list leaves out further states, from +6.1 up."]}}